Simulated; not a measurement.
{"series": "Responses to fields and strains: Fluorite oxides with 2 Mg on cation sites and 2 W on cation sites, in a cell of 32 formula units, stress-free", "what_changes": "the host", "about": "These values are gathered from the members' own records, and the series may have further members that aren't given here. A pair of members is compared in the methods that have both. The methods disagree on it if two put it in opposite orders, each by more than any stated margin, and it's otherwise too close to tell if one is within that margin. Signs are counted likewise. A percentage is null where the mean size is within the margin. Agreement between methods doesn't show that they're right.", "quantities": [{"quantity": "the polar phase's mean static permittivity", "methods_and_checks": ["DFT, for one domain at 0 K, from structures that the learned potential PET-MAD proposed. Each functional has its own relaxations. Against measurements, the static permittivity of stress-free cells in r²SCAN+rVV10 had errors of −31 to +145% (8 values) in HfO2 and its alloys and −11 to +27% (6 values) in ZrO2 and its alloys."], "members": [{"member": "Hf0.5Zr0.5O2", "r²SCAN+rVV10": 23.7, "r²SCAN": 24.8, "PBEsol": 25.1, "LDA": 23.5, "HSE06": 24.0}, {"member": "HfO2", "r²SCAN+rVV10": 21.9, "r²SCAN": 22.8, "PBEsol": 23.4, "LDA": 22.0, "HSE06": 22.2}, {"member": "ZrO2", "r²SCAN+rVV10": 26.0, "r²SCAN": 27.4, "PBEsol": 27.3, "LDA": 25.3, "HSE06": 26.7}], "agreement": {"margin": 0.3, "all methods": {"on_each_member's_sign": {"agree": 3, "disagree": 0}, "on_each_pair's_order": {"agree": 3, "disagree": 0}}, "r²SCAN against r²SCAN+rVV10": {"on_each_member's_sign": {"agree": 3, "disagree": 0}, "on_each_pair's_order": {"agree": 3, "disagree": 0}, "mean_difference": 1.13, "mean_absolute_difference_as_percent_of_the_mean_size": 4.7, "mean_absolute_difference_in_changes_between_members_as_percent_of_their_mean_size": 12.2}, "PBEsol against r²SCAN+rVV10": {"on_each_member's_sign": {"agree": 3, "disagree": 0}, "on_each_pair's_order": {"agree": 3, "disagree": 0}, "mean_difference": 1.4, "mean_absolute_difference_as_percent_of_the_mean_size": 5.9, "mean_absolute_difference_in_changes_between_members_as_percent_of_their_mean_size": 4.9}, "LDA against r²SCAN+rVV10": {"on_each_member's_sign": {"agree": 3, "disagree": 0}, "on_each_pair's_order": {"agree": 3, "disagree": 0}, "mean_difference": -0.267, "mean_absolute_difference_as_percent_of_the_mean_size": 1.4, "mean_absolute_difference_in_changes_between_members_as_percent_of_their_mean_size": 19.5}, "HSE06 against r²SCAN+rVV10": {"on_each_member's_sign": {"agree": 3, "disagree": 0}, "on_each_pair's_order": {"agree": 3, "disagree": 0}, "mean_difference": 0.433, "mean_absolute_difference_as_percent_of_the_mean_size": 1.8, "mean_absolute_difference_in_changes_between_members_as_percent_of_their_mean_size": 9.8}}}, {"quantity": "the polar phase's e33, in C/m²", "methods_and_checks": ["DFT, for one domain at 0 K, from structures that the learned potential PET-MAD proposed. Each functional has its own relaxations. Signs are for an axis along the polarisation, as counted from the fluorite structure. This quantity wasn't checked against measurements in HfO2 or ZrO2."], "members": [{"member": "Hf0.5Zr0.5O2", "r²SCAN+rVV10": -1.61, "r²SCAN": -1.57, "PBEsol": -1.5, "LDA": -1.63, "HSE06": -1.57}, {"member": "HfO2", "r²SCAN+rVV10": -1.47, "r²SCAN": -1.43, "PBEsol": -1.4, "LDA": -1.5, "HSE06": -1.48}, {"member": "ZrO2", "r²SCAN+rVV10": -1.8, "r²SCAN": -1.81, "PBEsol": -1.65, "LDA": -1.82, "HSE06": -1.86}], "agreement": {"margin": 0.015, "all methods": {"on_each_member's_sign": {"agree": 3, "disagree": 0}, "on_each_pair's_order": {"agree": 3, "disagree": 0}}, "r²SCAN against r²SCAN+rVV10": {"on_each_member's_sign": {"agree": 3, "disagree": 0}, "on_each_pair's_order": {"agree": 3, "disagree": 0}, "mean_difference": 0.0233, "mean_absolute_difference_as_percent_of_the_mean_size": 1.8, "mean_absolute_difference_in_changes_between_members_as_percent_of_their_mean_size": 15.2}, "PBEsol against r²SCAN+rVV10": {"on_each_member's_sign": {"agree": 3, "disagree": 0}, "on_each_pair's_order": {"agree": 3, "disagree": 0}, "mean_difference": 0.11, "mean_absolute_difference_as_percent_of_the_mean_size": 6.8, "mean_absolute_difference_in_changes_between_members_as_percent_of_their_mean_size": 24.2}, "LDA against r²SCAN+rVV10": {"on_each_member's_sign": {"agree": 3, "disagree": 0}, "on_each_pair's_order": {"agree": 3, "disagree": 0}, "mean_difference": -0.0233, "mean_absolute_difference_as_percent_of_the_mean_size": 1.4, "mean_absolute_difference_in_changes_between_members_as_percent_of_their_mean_size": 3.0}, "HSE06 against r²SCAN+rVV10": {"on_each_member's_sign": {"agree": 3, "disagree": 0}, "on_each_pair's_order": {"agree": 3, "disagree": 0}, "mean_difference": -0.01, "mean_absolute_difference_as_percent_of_the_mean_size": 2.3, "mean_absolute_difference_in_changes_between_members_as_percent_of_their_mean_size": 30.3}}}, {"quantity": "the polar phase's d33 with its plane clamped, in pm/V", "methods_and_checks": ["DFT, for one domain at 0 K, from structures that the learned potential PET-MAD proposed. Each functional has its own relaxations. Signs are for an axis along the polarisation, as counted from the fluorite structure. This quantity wasn't checked against measurements in HfO2 or ZrO2."], "members": [{"member": "Hf0.5Zr0.5O2", "r²SCAN+rVV10": -4.34, "r²SCAN": -4.25, "PBEsol": -4.21, "LDA": -4.41, "HSE06": -4.17}, {"member": "HfO2", "r²SCAN+rVV10": -3.79, "r²SCAN": -3.7, "PBEsol": -3.78, "LDA": -3.88, "HSE06": -3.83}, {"member": "ZrO2", "r²SCAN+rVV10": -5.0, "r²SCAN": -5.08, "PBEsol": -4.74, "LDA": -5.04, "HSE06": -5.16}], "agreement": {"margin": 0.05, "all methods": {"on_each_member's_sign": {"agree": 3, "disagree": 0}, "on_each_pair's_order": {"agree": 3, "disagree": 0}}, "r²SCAN against r²SCAN+rVV10": {"on_each_member's_sign": {"agree": 3, "disagree": 0}, "on_each_pair's_order": {"agree": 3, "disagree": 0}, "mean_difference": 0.0333, "mean_absolute_difference_as_percent_of_the_mean_size": 2.0, "mean_absolute_difference_in_changes_between_members_as_percent_of_their_mean_size": 14.0}, "PBEsol against r²SCAN+rVV10": {"on_each_member's_sign": {"agree": 3, "disagree": 0}, "on_each_pair's_order": {"agree": 3, "disagree": 0}, "mean_difference": 0.133, "mean_absolute_difference_as_percent_of_the_mean_size": 3.0, "mean_absolute_difference_in_changes_between_members_as_percent_of_their_mean_size": 20.7}, "LDA against r²SCAN+rVV10": {"on_each_member's_sign": {"agree": 3, "disagree": 0}, "on_each_pair's_order": {"agree": 3, "disagree": 0}, "mean_difference": -0.0667, "mean_absolute_difference_as_percent_of_the_mean_size": 1.5, "mean_absolute_difference_in_changes_between_members_as_percent_of_their_mean_size": 4.1}, "HSE06 against r²SCAN+rVV10": {"on_each_member's_sign": {"agree": 3, "disagree": 0}, "on_each_pair's_order": {"agree": 3, "disagree": 0}, "mean_difference": -0.01, "mean_absolute_difference_as_percent_of_the_mean_size": 2.8, "mean_absolute_difference_in_changes_between_members_as_percent_of_their_mean_size": 27.3}}}, {"quantity": "the tetragonal phase's mean static permittivity", "methods_and_checks": ["DFT, for one domain at 0 K, from structures that the learned potential PET-MAD proposed. Each functional has its own relaxations. Against measurements, the static permittivity of stress-free cells in r²SCAN+rVV10 had errors of −31 to +145% (8 values) in HfO2 and its alloys and −11 to +27% (6 values) in ZrO2 and its alloys."], "members": [{"member": "Hf0.5Zr0.5O2", "note": "In every method the tetragonal cell has distorted with the cell's own period, and only 50 to 61% of the Hf and Zr that could have eight bonds keep them. That can halve its permittivity.", "r²SCAN+rVV10": 42.3, "r²SCAN": 47.7, "PBEsol": 42.6, "LDA": 42.0, "HSE06": 43.7}, {"member": "HfO2", "note": "In every method the tetragonal cell has distorted with the cell's own period, and only 39 to 54% of the Hf and Zr that could have eight bonds keep them. That can halve its permittivity. The tetragonal phase's ions don't respond linearly to fields of ±1 MV/cm in r²SCAN+rVV10, so its linear values may hold only for much smaller ones.", "r²SCAN+rVV10": 41.8, "PBEsol": 41.9, "LDA": 36.4, "HSE06": 47.6}, {"member": "ZrO2", "note": "In every method the tetragonal cell has distorted with the cell's own period, and only 54 to 75% of the Hf and Zr that could have eight bonds keep them. That can halve its permittivity.", "r²SCAN+rVV10": 43.6, "r²SCAN": 48.7, "PBEsol": 44.8, "LDA": 41.6, "HSE06": 46.5}], "agreement": {"margin": 0.4, "all methods": {"on_each_member's_sign": {"agree": 3, "disagree": 0}, "on_each_pair's_order": {"agree": 0, "disagree": 2, "too_close_to_tell": 1}}, "PBEsol against r²SCAN+rVV10": {"on_each_member's_sign": {"agree": 3, "disagree": 0}, "on_each_pair's_order": {"agree": 3, "disagree": 0}, "mean_difference": 0.533, "mean_absolute_difference_as_percent_of_the_mean_size": 1.3, "mean_absolute_difference_in_changes_between_members_as_percent_of_their_mean_size": 61.1}, "LDA against r²SCAN+rVV10": {"on_each_member's_sign": {"agree": 3, "disagree": 0}, "on_each_pair's_order": {"agree": 2, "disagree": 0, "too_close_to_tell": 1}, "mean_difference": -2.57, "mean_absolute_difference_as_percent_of_the_mean_size": 6.0, "mean_absolute_difference_in_changes_between_members_as_percent_of_their_mean_size": 283.3}, "HSE06 against r²SCAN+rVV10": {"on_each_member's_sign": {"agree": 3, "disagree": 0}, "on_each_pair's_order": {"agree": 1, "disagree": 2}, "mean_difference": 3.37, "mean_absolute_difference_as_percent_of_the_mean_size": 7.9, "mean_absolute_difference_in_changes_between_members_as_percent_of_their_mean_size": 244.4}, "r²SCAN against r²SCAN+rVV10": {"on_each_member's_sign": {"agree": 2, "disagree": 0}, "on_each_pair's_order": {"agree": 1, "disagree": 0}, "mean_difference": 5.25, "mean_absolute_difference_as_percent_of_the_mean_size": 12.2, "mean_absolute_difference_in_changes_between_members_as_percent_of_their_mean_size": 23.1}}}, {"quantity": "the monoclinic phase's mean static permittivity", "methods_and_checks": ["DFT, for one domain at 0 K, from structures that the learned potential PET-MAD proposed. Each functional has its own relaxations. Against measurements, the static permittivity of stress-free cells in r²SCAN+rVV10 had errors of −31 to +145% (8 values) in HfO2 and its alloys and −11 to +27% (6 values) in ZrO2 and its alloys."], "members": [{"member": "Hf0.5Zr0.5O2", "r²SCAN+rVV10": 19.5, "r²SCAN": 20.0, "PBEsol": 20.5, "LDA": 19.4, "HSE06": 19.3}, {"member": "HfO2", "r²SCAN+rVV10": 18.4, "r²SCAN": 18.8, "PBEsol": 19.4, "LDA": 18.5, "HSE06": 18.3}, {"member": "ZrO2", "r²SCAN+rVV10": 20.7, "r²SCAN": 21.2, "PBEsol": 21.7, "LDA": 20.3, "HSE06": 20.5}], "agreement": {"margin": 0.2, "all methods": {"on_each_member's_sign": {"agree": 3, "disagree": 0}, "on_each_pair's_order": {"agree": 3, "disagree": 0}}, "r²SCAN against r²SCAN+rVV10": {"on_each_member's_sign": {"agree": 3, "disagree": 0}, "on_each_pair's_order": {"agree": 3, "disagree": 0}, "mean_difference": 0.467, "mean_absolute_difference_as_percent_of_the_mean_size": 2.4, "mean_absolute_difference_in_changes_between_members_as_percent_of_their_mean_size": 4.3}, "PBEsol against r²SCAN+rVV10": {"on_each_member's_sign": {"agree": 3, "disagree": 0}, "on_each_pair's_order": {"agree": 3, "disagree": 0}, "mean_difference": 1.0, "mean_absolute_difference_as_percent_of_the_mean_size": 5.1, "mean_absolute_difference_in_changes_between_members_as_percent_of_their_mean_size": 0.0}, "LDA against r²SCAN+rVV10": {"on_each_member's_sign": {"agree": 3, "disagree": 0}, "on_each_pair's_order": {"agree": 3, "disagree": 0}, "mean_difference": -0.133, "mean_absolute_difference_as_percent_of_the_mean_size": 1.0, "mean_absolute_difference_in_changes_between_members_as_percent_of_their_mean_size": 21.7}, "HSE06 against r²SCAN+rVV10": {"on_each_member's_sign": {"agree": 3, "disagree": 0}, "on_each_pair's_order": {"agree": 3, "disagree": 0}, "mean_difference": -0.167, "mean_absolute_difference_as_percent_of_the_mean_size": 0.9, "mean_absolute_difference_in_changes_between_members_as_percent_of_their_mean_size": 4.3}}}]}